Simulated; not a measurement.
{"property": "core-level binding energies and their shifts (XPS)", "surface": "bare W(110)", "species": "N2O (nitrous oxide), adsorbed whole. 1 of its N is bonded to 3 W of the surface; its O is bonded to 1 W of the surface; 1 of its N is bonded to 2 W of the surface.", "structure_from": "r²SCAN+rVV10 in our DFT code relaxed it, after a search with a learned potential. It's the lowest structure found in which the adsorbate stays whole, but the search also met a lower product of a reaction. In that functional it lies at -3.00 eV from the clean slab and the free adsorbate.", "series": ["Core levels after adsorption of oxidants on bare W(110), changing the oxidant", "Core levels after adsorption of N2O on the close-packed faces of bare metals, changing the metal", "Core levels after adsorption of N2O on the metals, nitrides and oxides that meet in selective deposition, changing the surface"], "slab": "The slab was cut from the bulk crystal, with 4 atomic layers. The lowest 2 are held at the bulk's places. Here its cell has 64 W, 2 N and O in all, on 1.13 nm², which makes 0.88 of the added species per nm².", "definition": "A binding energy is the energy that takes one electron out of that atom's core shell, with the other electrons relaxed and the nuclei held, as in the main line of an X-ray photoelectron spectrum (XPS). It counts from the Fermi level. For a shift from a gas, the clean face's work function is added. A shift is this line less the other, so that a positive one is a higher binding energy. Its initial-state part is the change in the depth of the shell's Kohn–Sham level without a hole, and its final-state part is the rest, which is negative where the hole is better screened. Satellites, multiplets and vibrations are left out.", "method": "Plane-wave PAW DFT in VASP 6.6.1, in r²SCAN, RPBE and PBEsol, all on that one structure, with a cutoff of 450 eV, real-space projectors, Gaussian smearing of 0.15 eV, a Γ-centred 3×3 mesh, and the Coulomb kernel cut off across the vacuum. The PAW files are W_sv_GW, N_GW and O. Each energy is the difference of two self-consistent total energies, with and without the hole (ΔSCF). The hole is spherical and has no spin, and the rest of the core is frozen. The runs have no spin. The electron goes to the Fermi level. Our own classical correction, for a charge and its mirror image with the calculated dipole, takes out the repulsion of the hole's periodic images. Charges are Bader's, from critic2, and count the hole's own. They're only a rough guide to a shift, since a hole makes its atom's basin swell, and the border between two atoms of one element moves easily. So a species' gain of Bader electrons overstates what the hole draws from the slab, most of all where its atom is bonded to the surface. A bond here is a distance within about 0.4 Å of the sum of two covalent radii.", "scale": "The calculation gives only differences, so each functional is made to match one measured line of each element, which no shift depends on: O 1s at 539.9 eV in H2O gas (as given by Ozaki et al., 2016); N 1s at 405.52 eV in NH3 gas (as given by Jana and Herbert, 2023); W 4f7/2 at 31.4 eV from the Fermi level in tungsten (as given by the X-Ray Data Booklet).", "known_errors": "Our lab check was on faces of metals, clean and with atoms or small molecules. r²SCAN missed 19 measured shifts of the substrate's own top atoms by 0.07 eV on average, or 20% of their mean size (RPBE by 0.06 eV and PBEsol by 0.06 eV), and by 0.1 at most, and had the right sign in 15 of the 15 of 0.2 eV or more. It missed 34 binding energies by 0.20 eV on average, or 0.05% (RPBE by 0.26 eV and PBEsol by 0.27 eV), and by 0.7 at most. In a change of those from one species or surface to another it missed by 0.29 eV, or 23% of the changes' mean size. That met our own marks. It had no case like this one, with such a species on this sort of substrate, so these values' errors may be larger. On the molecules by which we chose the PAW files, r²SCAN's shifts differed on average from those of all-electron PySCF, whose whole core relaxes, by 0.03 eV for O (2%; 8 molecules; 0.05 eV in the final-state part alone), 0.04 eV for N (1%; 8 molecules; 0.02 eV in the final-state part alone) and 0.07 eV for W (1%; 4 molecules; 0.03 eV in the final-state part alone). In tests on Al, Cu or Ru, a line moved by 0.02 eV on average and 0.07 at most with the holes twice as far apart, at the same coverage (6 holes, in PBEsol); by 0.01 eV on average and 0.02 at most with a finer k-mesh (6 holes, in PBEsol); by 0.04 eV on average and 0.14 at most with a cutoff of 600 eV and exact projectors (6 holes, in r²SCAN). At the top of a tall species the holes' distance moved one by 0.11 eV. No thicker slab of a metal was tested. No shift of a surface species from a free molecule was checked against measurements, and such a one also has the error of the face's vacuum level. The lines are for this coverage, and include the field of the species in the other cells. In three PBEsol tests outside metals, a quarter of the coverage moved a line by 0.14 to 0.37 eV, or 14 to 27% of the species' change to the vacuum level. A line also depends on its structure: bonds 0.02 Å shorter moved one molecule's Hf 4f by 0.22 eV.", "substrate": {"about": "Its own lines are of a hole in a supercell of 64 atoms of the bulk crystal, at the slab's calculated lattice. The scales' crystals have lattices of their own, so even a pure metal's line can differ a little from the one that sets its scale.", "binding_energy_eV": {"W 4f7/2": {"r²SCAN": 31.39, "RPBE": 31.39, "PBEsol": 31.39}}, "clean_face's_work_function_eV": {"r²SCAN": 4.92, "RPBE": 4.68, "PBEsol": 4.92}, "work_function_with_the_species_in_r²SCAN_eV": 5.19}, "lines": [{"line": "O 1s", "atom": "O1", "which_is": "O in N2O, bonded to N, and to W of the surface", "atoms_like_it_with_itself": 1, "bond_lengths_ang": {"N": [1.44], "surface W": [2.01]}, "height_over_the_clean_face's_outermost_heavy_atom_ang": 2.0, "binding_energy_eV": {"r²SCAN": 530.62, "RPBE": 530.7, "PBEsol": 530.88}, "shifts": [{"from": "free N2O's O bonded to N", "eV": {"r²SCAN": -6.27, "RPBE": -6.25, "PBEsol": -6.03}, "initial-state_part_in_r²SCAN_eV": -1.1, "final-state_part_in_r²SCAN_eV": -5.17}], "in_r²SCAN": {"bader_charge_without_and_with_the_hole_e": [-0.66, -0.47], "species'_gain_of_bader_electrons_with_the_hole": 0.78, "correction_for_the_hole's_images_already_included_eV": 0.0}}, {"line": "N 1s", "atom": "N2", "which_is": "N in N2O, bonded to N, and to 3 W of the surface", "atoms_like_it_with_itself": 1, "bond_lengths_ang": {"N": [1.39], "surface W": [2.05, 2.12, 2.36]}, "height_over_the_clean_face's_outermost_heavy_atom_ang": 1.3, "binding_energy_eV": {"r²SCAN": 397.82, "RPBE": 397.91, "PBEsol": 398.12}, "shifts": [{"from": "free N2O's N bonded to N", "eV": {"r²SCAN": -5.78, "RPBE": -5.68, "PBEsol": -5.43}, "initial-state_part_in_r²SCAN_eV": -0.33, "final-state_part_in_r²SCAN_eV": -5.45}], "in_r²SCAN": {"bader_charge_without_and_with_the_hole_e": [-0.86, -0.9], "species'_gain_of_bader_electrons_with_the_hole": 0.87, "correction_for_the_hole's_images_already_included_eV": 0.0}}, {"line": "N 1s", "atom": "N3", "which_is": "N in N2O, bonded to N and O, and to 2 W of the surface", "atoms_like_it_with_itself": 1, "bond_lengths_ang": {"N": [1.39], "O": [1.44], "surface W": [2.11, 2.17]}, "height_over_the_clean_face's_outermost_heavy_atom_ang": 1.5, "binding_energy_eV": {"r²SCAN": 399.86, "RPBE": 399.91, "PBEsol": 400.12}, "shifts": [{"from": "free N2O's N bonded to N and O", "eV": {"r²SCAN": -7.82, "RPBE": -7.59, "PBEsol": -7.35}, "initial-state_part_in_r²SCAN_eV": -2.21, "final-state_part_in_r²SCAN_eV": -5.61}], "in_r²SCAN": {"bader_charge_without_and_with_the_hole_e": [-0.3, -0.48], "species'_gain_of_bader_electrons_with_the_hole": 0.88, "correction_for_the_hole's_images_already_included_eV": 0.0}}, {"line": "W 4f7/2", "atom": "W4", "which_is": "surface W bonded to 10 W, and to O and 2 N of the species", "atoms_like_it_with_itself": 1, "bond_lengths_ang": {"W": "2.69 to 3.46", "species O": [2.01], "species N": [2.11, 2.36]}, "height_over_the_clean_face's_outermost_heavy_atom_ang": 0.1, "binding_energy_eV": {"r²SCAN": 31.7, "RPBE": 31.69, "PBEsol": 31.68}, "shifts": [{"from": "the substrate's own line", "eV": {"r²SCAN": 0.31, "RPBE": 0.29, "PBEsol": 0.29}, "initial-state_part_in_r²SCAN_eV": 0.43, "final-state_part_in_r²SCAN_eV": -0.12}], "in_r²SCAN": {"bader_charge_without_and_with_the_hole_e": [0.6, 0.05], "correction_for_the_hole's_images_already_included_eV": 0.0}}, {"line": "W 4f7/2", "atom": "W5", "which_is": "surface W bonded to 10 W, and to N of the species", "atoms_like_it_with_itself": 3, "bond_lengths_ang": {"W": "2.68 to 3.21", "species N": [2.17]}, "height_over_the_clean_face's_outermost_heavy_atom_ang": 0.1, "binding_energy_eV": {"r²SCAN": 31.29, "RPBE": 31.3, "PBEsol": 31.32}, "shifts": [{"from": "the substrate's own line", "eV": {"r²SCAN": -0.1, "RPBE": -0.09, "PBEsol": -0.08}, "initial-state_part_in_r²SCAN_eV": 0.07, "final-state_part_in_r²SCAN_eV": -0.17}], "in_r²SCAN": {"bader_charge_without_and_with_the_hole_e": [0.27, -0.29], "range_of_the_like_atoms'_initial-state_shifts_from_this_one_eV": [-0.04, 0.14], "correction_for_the_hole's_images_already_included_eV": 0.0}}], "agreement_of_the_functionals": {"shifts_whose_sign_they_agree_on": 4, "shifts_whose_sign_they_disagree_on": 0, "other_shifts_within_0.1_eV_of_zero_in_one_or_more": 1, "their_mean_span": "0.22 eV, or 5% of the shifts' mean size"}, "clean_face's_top_atoms'_binding_energies_in_r²SCAN_eV": ["W bonded to 10 W, 0.0 Å deep: 31.16", "W bonded to 14 W, 2.2 Å deep: 31.40"], "structure": {"about": "In Å, with z along the outward normal. The atoms with lines are numbered, and the rest of the species and the slab's nearest atoms follow.", "cell_ang": [[10.951, 0.0, 0.0], [-3.65, 10.325, 0.0], [0.0, 0.0, 19.0]], "atoms": ["O1 0.00 0.00 0.00", "N2 1.96 1.02 -0.71", "N3 0.60 1.21 -0.47", "W4 0.44 -0.30 -1.94", "W5 -0.41 2.43 -1.95", "W 2.44 2.52 -2.02", "W 3.23 -0.17 -1.93", "W -3.09 2.41 -2.02", "W -0.40 -1.48 -4.20", "W 1.43 -2.81 -2.02", "W -1.29 1.11 -4.15", "W -2.27 -0.18 -2.00", "W -1.29 5.00 -2.01", "W 0.53 3.71 -4.16", "W 1.43 1.13 -4.17", "W -1.32 -2.78 -2.05", "W -2.20 3.70 -4.18", "W 2.33 -1.45 -4.16", "W 1.44 5.02 -2.02"]}, "run_times": ["the ground state of a slab in VASP, in PBEsol and then RPBE and then r²SCAN (67 atoms): 5,596 s on 16 vCPUs (AMD EPYC).", "a core hole of a slab in VASP, in PBEsol and then RPBE and then r²SCAN, 5 runs (67 atoms): 2,703 to 9,301 s each on 16 vCPUs (AMD EPYC, Intel Xeon)."]}